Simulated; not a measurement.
{"formula": "LaBr2", "space_group": "P6_3/mmc", "property": "effective masses", "method": {"name": "r²SCAN+rVV10 without spin–orbit coupling or phonons, as the bare bands' conductivity masses, averaged over each edge's carriers at 300 K", "program": "The DFT code and BoltzTraP2 26.3.1", "known_error": "We have no test on magnets or on bands as narrow as its electrons', whose masses depend strongly on the functional, and whose real carriers often hop as small polarons."}, "notes": ["A carrier's mass is the harmonic mean over directions.", "The distance to the next band is the least at one k-point, among the states within 0.1 eV of the edge.", "The moments are held in their order, which a real crystal may have lost at 300 K. Another order, even of nearly the same energy, can halve or double a heavy mass.", "Values are capped at 50 mₑ. A heavier mass is only rough, and the interpolation's noise can make it far too light.", "The remaining notes are on the crystal's structure and ground state.", "r²SCAN+rVV10 can choose the wrong magnetic order, or give one to a crystal that really has none."], "caution": "Some of these results are doubtful; see the notes after them.", "structure": {"cell": {"a": 4.094, "c": 13.86}, "sites": [["La", "2b", 0, 0, 0.25], ["Br", "4f", "1/3", "2/3", 0.1109]], "relaxed_in": "r²SCAN+rVV10", "starting_structure": "a measured one from the Crystallography Open Database"}, "values": {"electron_mass_mₑ": 3.2, "electron_masses_by_direction_mₑ": {"in the ab plane": 2.1, "along c": "over 50"}, "electron_density_of_states_mass_mₑ": 10, "effective_density_of_conduction_states_at_300_K_per_cm3": 8.3e+20, "conduction_bottom_at": "M", "distance_to_the_next_conduction_band_of_its_spin_eV": 0.54, "hole_mass_mₑ": 1.3, "hole_masses_by_direction_mₑ": {"in the ab plane": 0.84, "along c": "over 50"}, "hole_density_of_states_mass_mₑ": 2.9, "effective_density_of_valence_states_at_300_K_per_cm3": 1.2e+20, "valence_top_at": "H", "distance_to_the_next_valence_band_of_its_spin_eV": "over 3"}, "ground_state": {"method": "r²SCAN+rVV10", "program": "dft", "energy_above_hull_meV_per_atom": 19, "magnetic_order": "antiferromagnetic", "kind_of_order_is_decided_in_this_method": false}, "notes_on_the_results": {"notes": ["Electrons, whose edge lies at M: 2.14 mₑ in the ab plane and 8600 along c, with a harmonic mean of 3.21. Their density-of-states mass, with all bands and valleys, is 10.3 mₑ. At the edge's own wavevector, the next band of its spin lies 0.69 eV higher. Among the states within 0.1 eV of the edge, that vertical distance falls to about 0.54 eV.", "Holes, whose edge lies at H: 0.84 mₑ in the ab plane and 340 along c, with a harmonic mean of 1.26. Their density-of-states mass, with all bands and valleys, is 2.88 mₑ. At the edge's own wavevector, the next band of its spin lies 4.03 eV lower. Among the states within 0.1 eV of the edge, that vertical distance falls to about 3.60 eV.", "HSE06 puts the valence top at A, so the holes' masses may differ from these.", "The remaining notes are on the crystal's structure and ground state.", "The magnetic order is undecided, since the lowest states are too close to rank with confidence.", "The gap depends on the order: in r²SCAN+rVV10 and on the same k-points, another state, with a net moment of 1.0 μB per formula unit, has a gap that is 0.08 eV narrower.", "At its size, the gap in r²SCAN+rVV10 is typically 20 to 40% too narrow, by our tests, and can be under half the real one."]}, "run_times": {"this_property": ["r²SCAN+rVV10 single point with band energies, 2 runs (6 atoms, 243 k-points, spin-polarised): 15 s (bands at 1 k-point) and 27 s (bands at 28 k-points) on 4 vCPUs (AMD EPYC).", "r²SCAN+rVV10 single point with band energies, 4 runs (6 atoms, 243 k-points, spin-polarised): from 8 s (bands at 41 k-points) to 22 s (bands at 320 k-points) on 16 vCPUs (AMD EPYC), summing to 61 s.", "BoltzTraP2, band interpolation and Boltzmann transport (6 atoms, 6 bands, 209 irreducible k-points): 5 s on 4 vCPUs (Intel Xeon).", "Together these used 19 vCPU-minutes."]}}